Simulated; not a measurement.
{"film": "amorphous In–Ga–Zn oxide (In:Ga:Zn = 4:2:3)", "defect": "an oxygen vacancy", "method": "Plane-wave PAW DFT in VASP 6.6.1, with the potentials In_d, Ga_d_GW, Zn, O and H, at 450 eV, in a periodic amorphous cell of about 72 metal atoms, made self-consistent at the one k-point (¼, ¼, ¼). Each run begins with a rough one in PBEsol, which in a charged cell gives a BRMIX warning, as it starts from neutral atoms. Every run is a single point at a structure that r²SCAN relaxed in our DFT code, in a cell that a learned potential had quenched. A defect's structure is a minimum from a search about one site. It needn't be the lowest there, nor its charge the stable one. The cell has one defect for about 100 O, and a uniform background cancels any charge. Its O are matched to the perfect film's by the least movement, which also names any vacant site, and a distance from the defect is from the nearest of that site and its H. r²SCAN and LAK are meta-GGAs, and HSE06 is a screened hybrid. A quadrupole coupling, as NMR sees it, is C_Q = eQV_zz/h, where V_zz is the largest principal value in size of the electric field gradient at the nucleus, with the atoms at rest and no spin. η is that tensor's asymmetry, from 0 to 1, and near 1 the sign of C_Q means little. Q is 2.85783 for ²H, −25.58 for ¹⁷O, 772 for ¹¹⁵In, 107 for ⁷¹Ga and 122 for ⁶⁷Zn, in mb (Pyykkö, Mol. Phys. 116, 1328, 2018), the last good to 8%. The cores are frozen, so their polarisation is left out. The atoms described are any H, any hydroxyl's O, the nearest metal to any H on metal and, where electrons are trapped, the nearby metal or pair of metals whose spheres gain most s electrons in r²SCAN. Beside an H, those must also match the metals that hold the electrons in our DFT code. If that leaves no O or no metal, the most changed one is added, which is that within 4 Å whose 1s level the defect moves most, up or down. In, Ga and Zn count as bonded to O within 2.65, 2.35 and 2.5 Å, and to H within 2.45, 2.2 and 2.25, and H to O within 1.3.", "film's_making": "The film is modelled by 6 cubic, periodic and stoichiometric cells of 168 atoms, with no surface and no hydrogen of their own. A learned potential cooled each from a melt, at 10 K/ps from 1,900 to 700 K, at no pressure. 2 more of this film's cells were dropped for beginning to crystallise. r²SCAN relaxed the cells to zero pressure, though a cube keeps a shear stress of about 1 GPa, and aged them: it put a vacancy (neutral, and +2) or a proton at each O, or a hydride beside each metal atom, relaxed, undid that and relaxed again, and kept any form that was over 0.04 eV lower with no O–O or metal–metal bond. A wider search can still find lower ones. A sputtered or ALD film isn't made so, and its structure may differ.", "known_errors": "Against PySCF's r²SCAN with all electrons in 11 small molecules, the gradients at In, Ga and Zn were on average 10 to 12% too small with the usual potentials, and 2 to 4% with semicore ones, which free the next s and p shells. With either they were about 4% too small at O, and 3% too large at H. In four cells of amorphous InGaZnO₄, semicore potentials raised In's by 10%, Ga's by 9% and Zn's by 4%. No value here is corrected for that. In five defects' cells with the usual potentials, a cutoff of 600 eV or four k-points moved an element's in r²SCAN by under 1% on average. No larger cell was tried, and no second code has repeated a film.", "lab_check": "Against seven measured couplings of Zn, Ga and O in crystalline oxides and hydroxides, r²SCAN's median miss was 20%, which misses our bar of 15%, LAK's 20% and HSE06's 18%. r²SCAN's were 20 to 26% too small at three Ga, 43% at the one Zn, and up to 17% too large at three O. With semicore potentials, which we tried afterwards, its median miss was 18%. We found none at In or H, or in a film.", "series": "Quadrupole couplings: oxygen vacancies in amorphous In–Ga–Zn oxide (In:Ga:Zn = 4:2:3)", "cell": {"name": "cell 4, site 166", "atoms_with_no_defect": "In32 Ga16 Zn24 O96", "side_Å": 12.96, "film's_density_g/cm³": 6.04}, "charge": "0", "metals_about_the_vacant_site_in_the_perfect_film": "In2GaZn", "atoms_within_4_Å_of_the_defect_or_described_below,_by_their_numbers_in_this_cell,_xyz_in_Å": "the vacant site: 0.00 0.00 0.00; In 16: -1.45 0.41 0.72; Zn 55: 1.51 -0.69 0.87; In 26: 0.88 2.28 -0.47; O 85: -2.14 0.12 -1.33; O 74: 2.45 0.92 0.01; Ga 35: -1.27 -1.37 -1.84; O 78: 0.57 -0.54 2.68; O 140: -1.30 2.57 -0.25; O 152: 0.36 -1.39 -2.57; O 101: 1.27 -2.66 0.37; O 126: 0.14 1.92 -2.53; O 96: -1.50 -2.75 -0.60; O 90: 1.05 2.49 1.74; O 79: -1.90 1.43 2.49; Zn 68: -0.42 -3.28 1.03; O 95: -3.02 -0.89 1.56; In 9: 0.00 1.53 3.32; Zn 62: 2.84 1.69 1.84; In 29: 0.57 0.23 -3.82; O 123: 3.21 -1.23 1.89", "about_this_form": ["In r²SCAN this form's highest filled level lies over the conduction edge or within 0.3 eV of it, so in a larger cell the band may take its electrons."], "nuclei": [{"nucleus": "¹⁷O of atom 74", "is": "the most changed O within 4 Å", "neighbours_(and_how_many_O_each_metal_has)": "Zn at 2.02 Å (4 O), Zn at 2.05 Å (4 O), Zn at 2.11 Å (4 O), In at 2.13 Å (5 O)", "from_the_defect_Å": 2.62, "in_the_perfect_film": "Zn at 1.98 Å (4 O), Zn at 2.00 Å (4 O), In at 2.13 Å (6 O), Zn at 2.16 Å (5 O)", "moved_from_there_Å": 0.15, "in_the_perfect_film_in_r²SCAN": {"C_Q_MHz": 2.26, "η": 0.97}, "C_Q_MHz": {"r²SCAN": 3.32, "LAK": 3.04, "HSE06": 3.34}, "η": {"r²SCAN": 0.14, "LAK": 0.17, "HSE06": 0.23}}, {"nucleus": "¹¹⁵In of atom 16", "is": "a metal with a share of the trapped electrons", "neighbours": "O at 2.10, 2.18, 2.21 and 2.37 Å; nearest metal Ga at 3.13 Å", "from_the_defect_Å": 1.67, "in_the_perfect_film": "O at 2.03, 2.10, 2.15, 2.15 and 2.19 Å; nearest metal Ga at 2.91 Å", "moved_from_there_Å": 0.54, "s_electrons_gained_in_r²SCAN": 0.12, "in_the_perfect_film_in_r²SCAN": {"C_Q_MHz": 347, "η": 0.9}, "C_Q_MHz": {"r²SCAN": -230, "LAK": -225, "HSE06": -236}, "η": {"r²SCAN": 0.78, "LAK": 0.8, "HSE06": 0.81}}], "other_atoms_within_4_Å": {"columns": "the atom (and its neighbours), its distance from the defect in Å, C_Q in MHz in the perfect film in r²SCAN, the same here in r²SCAN, LAK and HSE06, and η here in r²SCAN", "rows": ["Zn 55 (4 O, was 5 O) 1.87 -24.1 -8.7 -8.8 -8.9 0.23", "In 26 (5 O, was 6 O) 2.49 -187 -212 -207 -224 0.67", "O 85 (InGaZn) 2.52 4.54 3.64 3.41 3.63 0.31", "Ga 35 (4 O) 2.62 -25.3 26.7 26.9 27.9 0.95", "O 78 (InGaZn) 2.79 4.75 5.14 4.93 5.32 0.62", "O 140 (In3Ga) 2.89 2.64 3.07 2.92 3.13 0.90", "O 152 (InGa) 2.94 4.88 4.92 4.54 5.18 0.45", "O 101 (In2Zn2) 2.97 -2.54 -2.40 -2.24 -2.57 0.85", "O 126 (In4) 3.18 1.48 1.43 1.40 1.46 0.72", "O 96 (In2GaZn) 3.19 -1.62 -1.87 -1.81 -1.94 0.90", "O 90 (In2Zn2) 3.21 -2.88 -3.14 -3.04 -3.36 0.81", "O 79 (In3) 3.45 5.25 5.02 4.66 5.23 0.55", "Zn 68 (4 O) 3.46 35.4 33.4 33.9 33.6 0.71", "O 95 (In2GaZn) 3.52 -1.66 -1.41 -1.39 -1.42 0.66", "In 9 (5 O) 3.65 -211 -211 -209 -218 0.63", "Zn 62 (4 O) 3.79 28.6 26.6 27.0 26.8 0.27", "In 29 (5 O) 3.87 -277 -262 -258 -281 0.65", "O 123 (InGaZn) 3.92 4.44 4.56 4.22 4.78 0.49"]}, "run_times": ["r²SCAN ground state, with core levels and field gradients, in VASP, 2 runs (167 to 168 atoms): 431 to 445 s each on 16 vCPUs (AMD EPYC).", "LAK ground state, with core levels and field gradients, in VASP (167 atoms): 807 s on 16 vCPUs (Intel Xeon).", "HSE06 ground state, with core levels and field gradients, in VASP (167 atoms): 3,923 s on 16 vCPUs (Intel Xeon)."]}